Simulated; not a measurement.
{"formula": "Y8C3OS4", "space_group": "R-3m", "property": "optical response and colour of a metal", "method": {"name": "r²SCAN", "program": "dft", "known_error": "In our tests on 21 metals, its reflectance near 633 nm missed the measured one by 4 percentage points in the median, but by 19 to 28 in copper, TiN and AuAl₂, and in an earlier test by 38 in VN."}, "notes": ["The spectrum is that of independent particles, without local fields or spin–orbit coupling. The free electrons' damping isn't calculated, but taken as 0.1 eV. The transitions between bands are smeared by 0.1 eV, and their lifetimes, which would smooth peaks and dips, are left out.", "A reflectance is a flat surface's at normal incidence, and the colour is that of its mirror reflection in daylight. They and ε are means over polarisations. The film is free-standing and has that mean ε, and the sunlight is AM1.5G. The sphere is far smaller than the wavelength, and a value for a range is a mean over photon energy.", "The lowest plasmon is taken as the first energy at which ε₁ rises through zero with an ε₂ under 2, or under 5 if that zero is sharp. The strongest peak of energy loss can lie far higher."], "values": {"unscreened_plasma_energy_of_free_electrons_eV": 3.79, "least_unscreened_plasma_energy_over_polarisations_eV": 3.66, "polarisation_of_plasmon_and_onset": "none, as they are those of the mean ε", "lowest_plasmon_eV": 1.32, "interband_onset_eV": null, "width_of_clear_window_above_plasmon_eV": 0.26, "reflectance_percent": {"450 nm": 27, "550 nm": 27, "633 nm": 25, "650 nm": 24}, "permittivity_at_633_nm": {"ε1": 7.0, "ε2": 4.3}, "interband_ε2": {"0.5 eV": 5.7, "0.75 eV": 1.3, "1 eV": 0.75, "1.25 eV": 0.5, "1.5 eV": 0.75, "2 eV": 4.5, "3 eV": 4.3, "5 eV": 5.5}, "colour_CIELAB": {"L*": 59, "a*": -3, "b*": 1, "C*": 3}, "sunlight_absorbed_by_an_opaque_piece_percent": 63, "daylight_through_a_10_nm_film_percent": 55, "width_of_hyperbolic_range_eV": 0.0, "absorption_of_a_small_sphere_in_water_um2_per_um3": {"400 to 700 nm": 14, "700 to 1350 nm": 18}, "mean_interband_ε2_from_800_to_2500_nm": 1.2}, "structure": {"cell": {"a": 7.378, "c": 18.87}, "sites": [["Y", "6c", 0, 0, 0.2383], ["Y", "18h", 0.1635, 0.8365, 0.0956], ["C", "9d", 0.5, 0, 0.5], ["O", "3b", 0, 0, 0.5], ["S", "3a", 0, 0, 0], ["S", "9e", 0.5, 0, 0]], "relaxed_in": "r²SCAN", "starting_structure": "a calculated one from the Alexandria database"}, "ground_state": {"method": "r²SCAN", "program": "dft", "energy_above_hull_meV_per_atom": 11, "magnetic_order": "none"}, "notes_on_the_results": {"notes": ["The free electrons' plasma energy is 3.79 eV (3.8 across c and 3.7 along c). With the transitions between bands, the lowest plasmon lies at 1.32 eV, where the mean ε₁ rises through zero and ε₂, with the free electrons' part, is 1.1. By axis, the lowest plasmons are: 1.34 eV across c and 1.27 eV along c.", "Up to 8 eV, the mean ε₂ of the transitions between bands has a local peak of 6.2 at 2.6 eV. It is already over 1 at 0.3 eV, the lowest energy that is looked at, so no onset is given. But it falls under 1 higher up. Counting only energies below 5 eV, it stays there longest from 0.84 eV, and that stretch ends at 1.57 eV. It stays under 1 from the plasmon up to 1.57 eV, which is a clear window of 0.26 eV.", "Between 0.5 and 5 eV, a small sphere of it in water absorbs with its most prominent peak at 1.17 eV, where its cross-section for each volume is 67 μm² per μm³ and ε is −3.5 + 1.5i for the polarisation that absorbs most. The sphere's plasmon needs ε₁ near −3.5 and a small ε₂.", "From 7.67 eV to 7.85 eV, ε₁ is negative for one polarisation and positive for another, and that is the widest of several such stretches. But to count as hyperbolic it has to be larger in size than ε₂ in both, and no such range is 0.05 eV wide. Within that stretch it comes nearest at 7.77 eV, where ε is 0.23 + 6.9i across c and −0.26 + 7.3i along c."]}, "run_times": {"this_property": ["r²SCAN single point with independent-particle optics (16 atoms, 6×6×6 k-mesh, 127 empty bands, k·p interpolation between the k-points): 28 min on 4 vCPUs (AMD EPYC)."]}}